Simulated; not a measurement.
{"material": "amorphous SiO₂/largely crystalline HfO₂ with an oxide layer of 50% Ta and 50% Y", "family": "dipole layers between amorphous silica and largely crystalline hafnia", "design": {"dopant": "Y", "codopant": "Ta", "share": 50}, "added_cations_1e14_per_cm2": {"Ta": 3.63, "Y": 3.63}, "method": "Learned potentials made this structure. NEP89 quenched the two films, and PET-MAD relaxed them, and then, with every mass set to 25 u, melted the middle of the stack at 5000 K, held it at 3200 K for 4.5 ps, cooled it to 1400 K in 9 ps and then to 100 K, and relaxed it. r²SCAN at 500 eV (PAW, Γ point, dipole correction) then relaxed it for up to 12 steps, towards 0.12 eV/Å. Atoms tagged 0 stayed where the potentials put them, and those tagged 2 moved as one body. The undoped stacks' and crystalline oxides' values were calculated beforehand in the DFT code, with the same PAW files. A threshold shift is the vacuum step of a blank, which is the same stack with a layer of HfO₂, less this stack's.", "check_against_measurements": "This method missed its check: for six elements, differences between mean shifts were 0.32 V off, where 0.25 was allowed and predicting no change gives 0.44. That supports a large change's direction, and not its size. The other quantities are unchecked. Measured with Y alone, in other stacks: −0.14 V for 0.1 nm of its oxide, and −0.22 V for 0.7 nm (Zheng et al., IEEE Transactions on Electron Devices, 2022).", "limits": "There is no silicon channel, gate metal or fixed charge, and the layer was put at the interface by hand. The potentials have no explicit long-range electrostatics. PET-MAD's energies favour large dipoles more than r²SCAN's do, so it probably exaggerates differences between layers. The slab's free faces can set its gap. The melt's height is fixed by an assumed volume for each oxide, which the added thickness mostly repeats.", "note": "This is one small glass. Its step scatters from glass to glass by 0.6 to 1.2 V, depending on the layer, so only the mean of many is a prediction. A state's shares are as the DFT code divides it among the atoms, and another division would give other shares.", "zero_of_the_shifts": "The blank only adds HfO₂ to HfO₂, which should shift nothing, yet its vacuum step lies 0.26 ± 0.05 V from that of the stack with no layer, for an unknown cause. So the zero of these shifts is unsure by about that much, and those from the blank were mostly more negative than the measured ones. This layer's mean shift is negative from the blank and positive from the stack with no layer, so the calculation doesn't show which way it moves a threshold.", "threshold_shift_of_all_cells_V": {"mean": -0.255, "standard_error": 0.076, "cells": 125, "mean_from_the_stack_with_no_layer": 0.014}, "r2SCAN": {"vacuum_step_hafnia_less_silica_eV": -1.671, "slab_gap_eV": 3.84, "highest_filled_state_shares": {"O": 0.94, "Si": 0.04, "Hf": 0.0, "Ta": 0.0, "Y": 0.02}, "lowest_empty_state_shares": {"O": 0.39, "Si": 0.01, "Hf": 0.06, "Ta": 0.51, "Y": 0.03}, "threshold_shift_V": -0.006, "largest_force_left_eV_per_angstrom": 0.273, "dopants": {"Ta": {"effective_coordination_number": 4.94, "oxygen_bond_angstrom": 1.936, "share_of_its_oxygens_on_Si": 0.21, "share_of_its_oxygens_on_Hf": 0.68}, "Y": {"effective_coordination_number": 5.41, "oxygen_bond_angstrom": 2.263, "share_of_its_oxygens_on_Si": 0.17, "share_of_its_oxygens_on_Hf": 0.71}}, "Si_O_Si_bridges": 43, "oxygens_on_one_Si": 10, "O_O_bonds": 0}, "structure_from_the_learned_potentials": {"cell_angstrom": [10.5, 10.5, 29.0], "elements": "O O O O Si O O Si Si Si O O Si O O O O Si Si O O O O O Si Si O Si O O O O O Si Si Si O Si Si Si Si O O O O O O Si O O O O O O O O O O Si Si Si O O Si O O Si O O O Si O O O Hf O O Hf O O O Hf O O Hf O Hf Hf O O O O Hf Hf Hf O O O Hf Hf O O O O O O O Hf Hf Hf Hf O O Hf Hf O O O O Hf O O Hf Hf O Hf O Hf O O O Hf O O O O O O Hf O O O O O Ta O O Y O O Y O O Ta Y O O O O O Y Ta O Ta O O O O", "tags": "010010111110011101101110100110101000000001110010011010100001000001101110212112121222212221121112211222222211111112221111121121121212121222221211111111111111111111111111", "positions_angstrom": [[6.782, 2.084, 7.319], [7.791, 8.885, 13.346], [2.41, 1.189, 8.116], [6.141, 0.869, 5.079], [8.497, 5.416, 14.203], [6.708, 7.78, 6.347], [7.279, 6.398, 10.185], [10.114, 1.21, 11.315], [0.272, 5.749, 9.57], [7.857, 9.751, 11.957], [0.844, 4.888, 13.028], [4.824, 8.987, 5.2], [7.979, 6.825, 6.766], [5.82, 2.066, 15.596], [4.754, 6.129, 9.758], [1.652, 6.377, 10.113], [10.348, 5.186, 8.001], [2.349, 0.472, 9.647], [8.381, 7.504, 9.721], [9.706, 1.882, 7.721], [1.1, 0.881, 10.663], [7.005, 6.192, 14.232], [9.803, 6.94, 10.127], [5.014, 4.557, 7.516], [5.168, 10.391, 10.677], [10.426, 5.354, 6.385], [1.465, 5.712, 5.934], [10.198, 4.227, 12.073], [2.112, 9.379, 9.203], [2.702, 5.34, 8.211], [10.387, 4.452, 10.493], [10.083, 3.88, 5.829], [10.149, 2.588, 12.189], [9.359, 0.531, 8.556], [7.016, 2.098, 5.706], [4.957, 0.007, 5.807], [5.346, 5.989, 5.257], [6.513, 0.741, 8.176], [1.21, 9.049, 7.839], [5.143, 7.518, 5.867], [9.977, 2.309, 6.175], [8.082, 8.846, 10.593], [9.248, 0.126, 12.199], [8.882, 5.032, 12.671], [9.336, 6.486, 5.89], [7.905, 10.429, 8.194], [3.658, 0.623, 10.573], [2.366, 6.455, 7.084], [0.948, 1.643, 5.84], [6.376, 10.454, 11.862], [5.95, 0.903, 9.644], [7.331, 5.355, 6.955], [0.366, 6.79, 17.954], [8.602, 1.874, 5.366], [3.916, 3.675, 9.876], [1.222, 7.476, 7.63], [6.362, 3.542, 5.306], [3.753, 7.246, 6.73], [2.174, 0.802, 6.52], [5.962, 5.914, 10.908], [5.979, 4.816, 6.236], [10.334, 9.829, 8.115], [5.356, 10.391, 7.405], [4.13, 4.898, 8.832], [1.809, 9.721, 6.492], [4.761, 8.859, 10.513], [4.256, 3.822, 11.5], [3.577, 0.885, 5.7], [9.185, 1.194, 10.001], [5.843, 4.386, 11.388], [5.4, 6.419, 13.843], [8.545, 7.534, 8.085], [7.721, 5.475, 22.094], [9.884, 1.657, 15.907], [2.469, 6.594, 22.391], [0.92, 1.463, 18.04], [4.252, 6.372, 18.366], [9.471, 1.342, 22.392], [2.44, 1.409, 20.333], [7.718, 8.001, 21.902], [7.773, 4.754, 19.756], [4.219, 4.01, 23.491], [4.211, 2.754, 21.908], [5.969, 7.967, 23.854], [2.468, 1.345, 22.392], [0.365, 4.534, 19.604], [5.971, 6.593, 22.386], [4.218, 9.259, 23.489], [2.472, 5.16, 23.921], [2.742, 3.539, 19.044], [9.651, 9.325, 19.712], [0.716, 8.0, 21.905], [7.925, 8.116, 19.765], [2.513, 10.414, 17.73], [6.122, 5.543, 18.6], [5.972, 5.158, 23.915], [0.717, 2.751, 21.91], [7.538, 9.719, 18.586], [4.22, 2.341, 19.745], [5.97, 1.343, 22.391], [9.47, 2.715, 23.863], [2.467, 7.967, 23.86], [5.969, 10.407, 23.918], [2.47, 10.409, 23.919], [4.219, 0.228, 22.099], [7.719, 2.751, 21.907], [5.149, 9.187, 18.794], [0.717, 8.134, 19.609], [9.358, 5.29, 18.593], [0.873, 2.637, 19.772], [4.09, 7.851, 19.769], [7.814, 6.82, 18.187], [4.291, 1.038, 18.137], [0.719, 9.256, 23.49], [7.72, 9.255, 23.488], [9.47, 10.406, 23.919], [9.253, 6.674, 14.977], [1.818, 6.244, 15.516], [5.582, 3.722, 19.243], [7.605, 2.732, 19.679], [9.507, 6.82, 20.229], [7.72, 0.226, 22.101], [0.254, 7.783, 16.051], [7.296, 3.144, 16.337], [9.468, 7.964, 23.857], [7.479, 8.257, 15.109], [7.235, 1.546, 17.865], [7.721, 4.009, 23.487], [6.042, 1.444, 20.299], [9.468, 5.158, 23.917], [6.027, 7.011, 20.244], [0.72, 4.007, 23.494], [0.731, 4.097, 17.048], [5.968, 2.718, 23.859], [2.324, 6.735, 20.176], [0.72, 0.224, 22.1], [0.721, 5.473, 22.101], [2.468, 2.718, 23.864], [9.471, 6.592, 22.388], [4.211, 8.003, 21.905], [9.444, 1.807, 20.103], [4.218, 5.477, 22.1], [2.508, 9.197, 19.453], [3.459, 9.139, 16.543], [0.986, 2.48, 16.192], [6.403, 9.686, 16.118], [2.25, 3.483, 14.82], [2.205, 5.398, 18.176], [0.77, 9.262, 17.562], [3.698, 10.231, 13.826], [3.222, 7.352, 11.078], [5.465, 6.77, 12.222], [6.364, 4.779, 16.813], [2.454, 5.262, 13.986], [4.027, 1.857, 14.469], [4.43, 5.252, 14.376], [4.192, 2.594, 12.485], [5.213, 7.807, 14.677], [2.917, 7.29, 13.321], [9.053, 8.954, 16.162], [9.443, 0.149, 17.745], [3.253, 8.718, 14.671], [2.44, 1.194, 16.048], [5.996, 10.499, 17.722], [8.466, 4.055, 15.015], [3.294, 5.039, 12.051], [1.359, 8.856, 14.856], [8.685, 3.486, 17.914]]}, "structure_after_r2SCAN": {"cell_angstrom": [10.5, 10.5, 29.0], "elements": "O O O O Si O O Si Si Si O O Si O O O O Si Si O O O O O Si Si O Si O O O O O Si Si Si O Si Si Si Si O O O O O O Si O O O O O O O O O O Si Si Si O O Si O O Si O O O Si O O O Hf O O Hf O O O Hf O O Hf O Hf Hf O O O O Hf Hf Hf O O O Hf Hf O O O O O O O Hf Hf Hf Hf O O Hf Hf O O O O Hf O O Hf Hf O Hf O Hf O O O Hf O O O O O O Hf O O O O O Ta O O Y O O Y O O Ta Y O O O O O Y Ta O Ta O O O O", "tags": "010010111110011101101110100110101000000001110010011010100001000001101110212112121222212221121112211222222211111112221111121121121212121222221211111111111111111111111111", "positions_angstrom": [[6.782, 2.084, 7.319], [7.839, 8.729, 13.28], [2.41, 1.189, 8.116], [6.141, 0.869, 5.079], [8.823, 5.348, 14.044], [6.708, 7.78, 6.347], [7.305, 6.315, 10.024], [10.175, 1.102, 11.312], [0.338, 5.699, 9.557], [7.924, 9.647, 11.947], [0.987, 4.771, 12.933], [4.824, 8.987, 5.2], [7.979, 6.825, 6.766], [6.589, 1.773, 14.708], [4.754, 6.088, 9.778], [1.692, 6.397, 10.109], [10.348, 5.186, 8.001], [2.391, 0.431, 9.621], [8.42, 7.436, 9.701], [9.706, 1.882, 7.721], [1.155, 0.776, 10.658], [7.274, 5.946, 14.224], [9.808, 6.812, 10.147], [5.014, 4.557, 7.516], [5.27, 10.368, 10.647], [10.426, 5.354, 6.385], [1.465, 5.712, 5.934], [10.359, 4.097, 11.975], [2.152, 9.332, 9.18], [2.702, 5.34, 8.211], [10.591, 4.322, 10.406], [10.083, 3.88, 5.829], [10.286, 2.475, 12.179], [9.359, 0.531, 8.556], [7.016, 2.098, 5.706], [4.957, 0.007, 5.807], [5.346, 5.989, 5.257], [6.513, 0.741, 8.176], [1.21, 9.049, 7.839], [5.143, 7.518, 5.867], [9.977, 2.309, 6.175], [8.158, 8.773, 10.572], [9.321, 0.018, 12.19], [8.998, 4.856, 12.509], [9.336, 6.486, 5.89], [7.905, 10.429, 8.194], [3.699, 0.475, 10.537], [2.366, 6.455, 7.084], [0.948, 1.643, 5.84], [6.476, 10.401, 11.814], [5.971, 0.964, 9.645], [7.331, 5.355, 6.955], [0.651, 6.502, 17.373], [8.602, 1.874, 5.366], [3.975, 3.554, 9.72], [1.222, 7.476, 7.63], [6.362, 3.542, 5.306], [3.753, 7.246, 6.73], [2.174, 0.802, 6.52], [6.055, 5.788, 10.813], [5.979, 4.816, 6.236], [10.334, 9.829, 8.115], [5.356, 10.391, 7.405], [4.13, 4.898, 8.832], [1.809, 9.721, 6.492], [4.965, 8.822, 10.37], [4.47, 3.569, 11.296], [3.577, 0.885, 5.7], [9.237, 1.162, 10.015], [5.996, 4.223, 11.14], [5.683, 6.148, 13.774], [8.545, 7.534, 8.085], [8.013, 5.009, 21.435], [10.06, 1.502, 15.289], [2.761, 6.128, 21.732], [1.139, 1.19, 17.464], [4.597, 6.037, 17.642], [9.763, 0.876, 21.733], [2.72, 1.004, 19.594], [8.01, 7.535, 21.243], [8.135, 4.46, 18.984], [4.511, 3.544, 22.832], [4.503, 2.288, 21.248], [6.261, 7.5, 23.194], [2.76, 0.879, 21.733], [0.668, 4.263, 18.992], [6.263, 6.126, 21.726], [4.51, 8.793, 22.83], [2.764, 4.694, 23.261], [3.006, 3.249, 18.433], [9.933, 8.888, 19.26], [1.008, 7.534, 21.245], [8.213, 7.631, 19.156], [2.761, 10.229, 17.47], [6.444, 5.148, 17.885], [6.264, 4.692, 23.255], [1.009, 2.285, 21.25], [7.8, 9.414, 18.358], [4.492, 2.137, 19.139], [6.262, 0.877, 21.731], [9.762, 2.249, 23.203], [2.759, 7.501, 23.201], [6.261, 9.941, 23.258], [2.762, 9.943, 23.259], [4.511, -0.238, 21.439], [8.011, 2.284, 21.247], [5.318, 9.035, 18.611], [1.006, 7.74, 19.062], [9.735, 4.868, 17.805], [1.102, 2.371, 19.13], [4.376, 7.418, 19.14], [8.016, 6.538, 17.381], [4.607, 0.889, 17.501], [1.011, 8.79, 22.83], [8.012, 8.789, 22.828], [9.762, 9.939, 23.26], [9.568, 6.701, 14.563], [2.211, 6.117, 15.261], [5.897, 3.508, 18.947], [7.924, 2.454, 19.076], [9.788, 6.376, 19.561], [8.012, -0.24, 21.441], [0.536, 7.713, 15.64], [8.042, 2.531, 15.692], [9.76, 7.498, 23.198], [7.696, 8.041, 15.056], [7.633, 1.222, 17.328], [8.013, 3.543, 22.828], [6.315, 1.026, 19.564], [9.76, 4.692, 23.257], [6.322, 6.578, 19.59], [1.012, 3.541, 22.834], [1.02, 3.798, 16.49], [6.26, 2.252, 23.199], [2.64, 6.292, 19.534], [1.012, -0.242, 21.44], [1.013, 5.007, 21.441], [2.76, 2.252, 23.205], [9.763, 6.126, 21.728], [4.503, 7.537, 21.245], [9.737, 1.335, 19.557], [4.51, 5.011, 21.44], [2.78, 8.787, 19.007], [3.655, 8.869, 16.3], [1.258, 2.177, 15.627], [6.571, 9.458, 15.958], [2.596, 3.217, 14.425], [2.522, 5.133, 17.485], [1.054, 9.051, 17.195], [4.125, 9.944, 13.554], [3.271, 7.532, 10.884], [5.748, 6.57, 12.19], [6.873, 3.967, 16.438], [2.722, 5.047, 13.708], [4.534, 1.57, 14.165], [4.708, 4.96, 14.209], [4.542, 2.276, 12.187], [5.424, 7.5, 14.63], [3.216, 7.057, 13.059], [9.309, 8.84, 15.923], [9.696, -0.118, 17.556], [3.56, 8.482, 14.439], [2.708, 0.91, 15.603], [6.267, 10.272, 17.584], [9.147, 4.152, 15.04], [3.47, 4.698, 11.925], [1.658, 8.726, 14.424], [9.314, 2.898, 17.55]]}, "run_times": ["melt and quench of 2 cells with the learned potential PET-MAD, 64 runs (168 atoms): 2,266 to 6,217 s each on 4 vCPUs (AMD EPYC, Intel Xeon).", "r²SCAN relaxation, 128 runs (168 atoms): 132 to 744 s each on 16 vCPUs (AMD EPYC, Intel Xeon).", "HSE06 single point, 4 runs (168 atoms): 416 to 631 s each on 16 vCPUs (AMD EPYC)."]}